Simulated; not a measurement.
{"material": "amorphous Ti₀.₉Sc₀.₁O₁.₉₅ on GaN", "family": "amorphous insulators on GaN and silicon carbide", "design": {"channel": "GaN", "host": "Ti", "guest": "Sc", "share": 0.1, "nitrogen": 0}, "what": "one periodic stack of amorphous Ti₀.₉Sc₀.₁O₁.₉₅ and GaN(0001), with two interfaces", "formula": "Ga120Sc4Ti34H18N120O83", "method": "Quenched from the melt with the learned potential PET-MAD, and partly relaxed in r²SCAN with the channel's inner planes held. The barriers use this stack's line-up, HSE06 edges for the channel, and dielectric-dependent PBE0 edges for the vibrating glass. The channel is two mirrored halves, whose backs are capped with hydrogen and face each other across a gap.", "check_against_measurements": {"summary": "Barriers for holes were compared with 18 photoemission values from three groups, mostly of simple oxides on GaN. A change of insulator within one group's values was 0.63 eV off, against 1.03 eV for predicting no change, but among the metal oxides alone it was hardly better than predicting no change. Barriers for electrons failed the same check (1.6 eV off, no better than no change), and oxynitrides, the interface's own dipole and the other properties are unchecked.", "properties": {"barrier for holes": {"bar": "missed, with an error in a change of 0.63 eV, where 0.5 was allowed and predicting no change gives 1.03", "least_change_taken_as_resolved": "0.65 eV"}}, "failed": {"barrier for electrons": "an error in a change of 1.63 eV, against a bar of 0.50 and 1.60 for predicting no change"}}, "known_limit": "Against 12 measured cases on GaN and SiC, ten of this method's conduction edges were within about 0.8 eV, as often high as low. MgO's was about 3 eV too low, and that of an oxide of Al and Ti 1.5 eV too high. So a change in the barrier for electrons between insulators was no better than predicting none.", "caveats": ["By our own rule, a cell is partly crystallised if its cations' strongest Bragg peak is over half a perfect crystal's. Glassy ones have 0.15 to 0.4 of it, and some lie between.", "The hybrid's gaps of these glasses can miss those of real films by about 2 eV either way. Silica's is 9.9 eV against a measured 8.9 (Afanas'ev and Stesmans, 2000), and MgO's barriers on GaN are 2.3 eV for holes and 0.1 for electrons, against a measured 1.2 and 2.8 (Supardan and colleagues, 2019)."], "against_photoemission": "This very pair wasn't compared. In the check's TiO₂ on GaN, the insulator's conduction edge over the channel's valence edge is 0.53 eV above one group's measured value, and the barrier for holes is 0.34 eV above one group's measured value. This design may miss by another amount.", "quench_ps": 13.8, "partly_crystallised": false, "strongest_bragg_peak_of_the_cations": 0.236, "barriers_ev": {"electrons": 0.656, "holes": 0.955}, "r2scan_gap_at_one_k_point_ev": 2.254, "largest_force_left_ev_angstrom": 0.172, "structure_from_learned_potential": {"lattice_angstrom": [[9.567, 5.524, 0.0], [-9.567, 5.524, 0.0], [0.0, 0.0, 46.154]], "sites_fractional": [["Ga", 0.995, 0.4937, 0.6081], ["Ga", 0.1594, 0.8286, 0.6072], ["Ga", 0.9949, 0.9952, 0.6074], ["Ga", 0.1629, 0.3267, 0.6072], ["Ga", 0.3305, 0.6636, 0.6067], ["Ga", 0.3292, 0.1622, 0.6083], ["Ga", 0.4958, 0.4979, 0.6074], ["Ga", 0.6622, 0.8298, 0.6074], ["Ga", 0.4953, 0.9949, 0.6068], ["Ga", 0.6644, 0.3304, 0.6067], ["Ga", 0.8274, 0.6641, 0.6074], ["Ga", 0.8252, 0.1595, 0.6109], ["N", 0.1616, 0.662, 0.5943], ["N", 0.3281, 0.9966, 0.5945], ["N", 0.1639, 0.1608, 0.5938], ["N", 0.3296, 0.495, 0.5933], ["N", 0.4958, 0.8286, 0.5928], ["N", 0.4945, 0.3295, 0.5942], ["N", 0.6607, 0.6626, 0.5936], ["N", 0.8298, 0.9971, 0.5944], ["N", 0.6633, 0.1638, 0.594], ["N", 0.8303, 0.4983, 0.594], ["N", 0.9938, 0.8298, 0.5929], ["N", 0.9938, 0.3248, 0.595], ["Ga", 0.1659, 0.6659, 0.5518], ["Ga", 0.3327, 0.9998, 0.5518], ["Ga", 0.1665, 0.1659, 0.5516], ["Ga", 0.3331, 0.4993, 0.5514], ["Ga", 0.4997, 0.8325, 0.5512], ["Ga", 0.499, 0.3328, 0.5517], ["Ga", 0.666, 0.6664, 0.5515], ["Ga", 0.833, 0.0002, 0.5521], ["Ga", 0.6671, 0.1663, 0.5518], ["Ga", 0.8333, 0.5002, 0.5517], ["Ga", 0.9991, 0.8331, 0.5513], ["Ga", 0.9986, 0.3314, 0.5523], ["N", 0.0, 0.5, 0.5378], ["N", 0.1667, 0.8333, 0.5378], ["N", 0.0, 0.0, 0.5378], ["N", 0.1667, 0.3333, 0.5378], ["N", 0.3333, 0.6667, 0.5378], ["N", 0.3333, 0.1667, 0.5378], ["N", 0.5, 0.5, 0.5378], ["N", 0.6667, 0.8333, 0.5378], ["N", 0.5, 0.0, 0.5378], ["N", 0.6667, 0.3333, 0.5378], ["N", 0.8333, 0.6667, 0.5378], ["N", 0.8333, 0.1667, 0.5378], ["Ga", 0.0, 0.5, 0.4954], ["Ga", 0.1667, 0.8333, 0.4954], ["Ga", 0.0, 0.0, 0.4954], ["Ga", 0.1667, 0.3333, 0.4954], ["Ga", 0.3333, 0.6667, 0.4954], ["Ga", 0.3333, 0.1667, 0.4954], ["Ga", 0.5, 0.5, 0.4954], ["Ga", 0.6667, 0.8333, 0.4954], ["Ga", 0.5, 0.0, 0.4954], ["Ga", 0.6667, 0.3333, 0.4954], ["Ga", 0.8333, 0.6667, 0.4954], ["Ga", 0.8333, 0.1667, 0.4954], ["N", 0.1667, 0.6667, 0.4815], ["N", 0.3333, 1.0, 0.4815], ["N", 0.1667, 0.1667, 0.4815], ["N", 0.3333, 0.5, 0.4815], ["N", 0.5, 0.8333, 0.4815], ["N", 0.5, 0.3333, 0.4815], ["N", 0.6667, 0.6667, 0.4815], ["N", 0.8333, 1.0, 0.4815], ["N", 0.6667, 0.1667, 0.4815], ["N", 0.8333, 0.5, 0.4815], ["N", 0.0, 0.8333, 0.4815], ["N", 1.0, 0.3333, 0.4815], ["Ga", 0.1667, 0.6667, 0.4391], ["Ga", 0.3333, 1.0, 0.4391], ["Ga", 0.1667, 0.1667, 0.4391], ["Ga", 0.3333, 0.5, 0.4391], ["Ga", 0.5, 0.8333, 0.4391], ["Ga", 0.5, 0.3333, 0.4391], ["Ga", 0.6667, 0.6667, 0.4391], ["Ga", 0.8333, 1.0, 0.4391], ["Ga", 0.6667, 0.1667, 0.4391], ["Ga", 0.8333, 0.5, 0.4391], ["Ga", 0.0, 0.8333, 0.4391], ["Ga", 1.0, 0.3333, 0.4391], ["N", 0.0, 0.5, 0.4252], ["N", 0.1667, 0.8333, 0.4252], ["N", 0.0, 0.0, 0.4252], ["N", 0.1667, 0.3333, 0.4252], ["N", 0.3333, 0.6667, 0.4252], ["N", 0.3333, 0.1667, 0.4252], ["N", 0.5, 0.5, 0.4252], ["N", 0.6667, 0.8333, 0.4252], ["N", 0.5, 0.0, 0.4252], ["N", 0.6667, 0.3333, 0.4252], ["N", 0.8333, 0.6667, 0.4252], ["N", 0.8333, 0.1667, 0.4252], ["Ga", 0.0, 0.5, 0.3828], ["Ga", 0.1667, 0.8333, 0.3828], ["Ga", 0.0, 0.0, 0.3828], ["Ga", 0.1667, 0.3333, 0.3828], ["Ga", 0.3333, 0.6667, 0.3828], ["Ga", 0.3333, 0.1667, 0.3828], ["Ga", 0.5, 0.5, 0.3828], ["Ga", 0.6667, 0.8333, 0.3828], ["Ga", 0.5, 0.0, 0.3828], ["Ga", 0.6667, 0.3333, 0.3828], ["Ga", 0.8333, 0.6667, 0.3828], ["Ga", 0.8333, 0.1667, 0.3828], ["N", 0.1667, 0.6667, 0.369], ["N", 0.3333, 1.0, 0.369], ["N", 0.1667, 0.1667, 0.369], ["N", 0.3333, 0.5, 0.369], ["N", 0.5, 0.8333, 0.369], ["N", 0.5, 0.3333, 0.369], ["N", 0.6667, 0.6667, 0.369], ["N", 0.8333, 1.0, 0.369], ["N", 0.6667, 0.1667, 0.369], ["N", 0.8333, 0.5, 0.369], ["N", 0.0, 0.8333, 0.369], ["N", 1.0, 0.3333, 0.369], ["H", 0.3333, 1.0, 0.3469], ["H", 0.1667, 0.1667, 0.3469], ["H", 0.3333, 0.5, 0.3469], ["H", 0.5, 0.8333, 0.3469], ["H", 0.6667, 0.6667, 0.3469], ["H", 0.6667, 0.1667, 0.3469], ["H", 0.8333, 0.5, 0.3469], ["H", 0.0, 0.8333, 0.3469], ["H", 1.0, 0.3333, 0.3469], ["Ga", 0.9993, 0.501, 0.0007], ["Ga", 0.1675, 0.8331, 0.0069], ["Ga", 0.0005, 0.0043, 0.9997], ["Ga", 0.1734, 0.3417, 0.9966], ["Ga", 0.3352, 0.6693, 0.999], ["Ga", 0.3321, 0.1679, 0.0001], ["Ga", 0.5037, 0.5014, 0.0024], ["Ga", 0.6681, 0.8323, 0.9994], ["Ga", 0.5058, 0.0042, 0.9995], ["Ga", 0.6699, 0.3346, 0.0012], ["Ga", 0.831, 0.6661, 0.001], ["Ga", 0.8319, 0.1644, 0.9993], ["N", 0.1679, 0.6666, 0.0147], ["N", 0.3356, 1.0, 0.0141], ["N", 0.1669, 0.1723, 0.0129], ["N", 0.3361, 0.504, 0.014], ["N", 0.5015, 0.8359, 0.0128], ["N", 0.5003, 0.3306, 0.0142], ["N", 0.6695, 0.6702, 0.0156], ["N", 0.8328, 0.0001, 0.0143], ["N", 0.6687, 0.1675, 0.0147], ["N", 0.8343, 0.5021, 0.0155], ["N", 0.0012, 0.836, 0.0134], ["N", 0.0015, 0.3331, 0.012], ["Ga", 0.167, 0.6651, 0.0571], ["Ga", 0.3356, 0.0016, 0.0569], ["Ga", 0.1666, 0.1683, 0.0555], ["Ga", 0.3331, 0.5001, 0.056], ["Ga", 0.5005, 0.8336, 0.0555], ["Ga", 0.5005, 0.333, 0.0564], ["Ga", 0.6671, 0.6677, 0.0569], ["Ga", 0.8327, 0.9999, 0.056], ["Ga", 0.6675, 0.1668, 0.0564], ["Ga", 0.8333, 0.5001, 0.0568], ["Ga", 0.9984, 0.8337, 0.0568], ["Ga", 0.0004, 0.3325, 0.0552], ["N", 0.0, 0.5, 0.0701], ["N", 0.1667, 0.8333, 0.0701], ["N", 0.0, 0.0, 0.0701], ["N", 0.1667, 0.3333, 0.0701], ["N", 0.3333, 0.6667, 0.0701], ["N", 0.3333, 0.1667, 0.0701], ["N", 0.5, 0.5, 0.0701], ["N", 0.6667, 0.8333, 0.0701], ["N", 0.5, 0.0, 0.0701], ["N", 0.6667, 0.3333, 0.0701], ["N", 0.8333, 0.6667, 0.0701], ["N", 0.8333, 0.1667, 0.0701], ["Ga", 0.0, 0.5, 0.1125], ["Ga", 0.1667, 0.8333, 0.1125], ["Ga", 0.0, 0.0, 0.1125], ["Ga", 0.1667, 0.3333, 0.1125], ["Ga", 0.3333, 0.6667, 0.1125], ["Ga", 0.3333, 0.1667, 0.1125], ["Ga", 0.5, 0.5, 0.1125], ["Ga", 0.6667, 0.8333, 0.1125], ["Ga", 0.5, 0.0, 0.1125], ["Ga", 0.6667, 0.3333, 0.1125], ["Ga", 0.8333, 0.6667, 0.1125], ["Ga", 0.8333, 0.1667, 0.1125], ["N", 0.1667, 0.6667, 0.1264], ["N", 0.3333, 1.0, 0.1264], ["N", 0.1667, 0.1667, 0.1264], ["N", 0.3333, 0.5, 0.1264], ["N", 0.5, 0.8333, 0.1264], ["N", 0.5, 0.3333, 0.1264], ["N", 0.6667, 0.6667, 0.1264], ["N", 0.8333, 1.0, 0.1264], ["N", 0.6667, 0.1667, 0.1264], ["N", 0.8333, 0.5, 0.1264], ["N", 0.0, 0.8333, 0.1264], ["N", 1.0, 0.3333, 0.1264], ["Ga", 0.1667, 0.6667, 0.1688], ["Ga", 0.3333, 1.0, 0.1688], ["Ga", 0.1667, 0.1667, 0.1688], ["Ga", 0.3333, 0.5, 0.1688], ["Ga", 0.5, 0.8333, 0.1688], ["Ga", 0.5, 0.3333, 0.1688], ["Ga", 0.6667, 0.6667, 0.1688], ["Ga", 0.8333, 1.0, 0.1688], ["Ga", 0.6667, 0.1667, 0.1688], ["Ga", 0.8333, 0.5, 0.1688], ["Ga", 0.0, 0.8333, 0.1688], ["Ga", 1.0, 0.3333, 0.1688], ["N", 0.0, 0.5, 0.1827], ["N", 0.1667, 0.8333, 0.1827], ["N", 0.0, 0.0, 0.1827], ["N", 0.1667, 0.3333, 0.1827], ["N", 0.3333, 0.6667, 0.1827], ["N", 0.3333, 0.1667, 0.1827], ["N", 0.5, 0.5, 0.1827], ["N", 0.6667, 0.8333, 0.1827], ["N", 0.5, 0.0, 0.1827], ["N", 0.6667, 0.3333, 0.1827], ["N", 0.8333, 0.6667, 0.1827], ["N", 0.8333, 0.1667, 0.1827], ["Ga", 0.0, 0.5, 0.2251], ["Ga", 0.1667, 0.8333, 0.2251], ["Ga", 0.0, 0.0, 0.2251], ["Ga", 0.1667, 0.3333, 0.2251], ["Ga", 0.3333, 0.6667, 0.2251], ["Ga", 0.3333, 0.1667, 0.2251], ["Ga", 0.5, 0.5, 0.2251], ["Ga", 0.6667, 0.8333, 0.2251], ["Ga", 0.5, 0.0, 0.2251], ["Ga", 0.6667, 0.3333, 0.2251], ["Ga", 0.8333, 0.6667, 0.2251], ["Ga", 0.8333, 0.1667, 0.2251], ["N", 0.1667, 0.6667, 0.239], ["N", 0.3333, 1.0, 0.239], ["N", 0.1667, 0.1667, 0.239], ["N", 0.3333, 0.5, 0.239], ["N", 0.5, 0.8333, 0.239], ["N", 0.5, 0.3333, 0.239], ["N", 0.6667, 0.6667, 0.239], ["N", 0.8333, 1.0, 0.239], ["N", 0.6667, 0.1667, 0.239], ["N", 0.8333, 0.5, 0.239], ["N", 0.0, 0.8333, 0.239], ["N", 1.0, 0.3333, 0.239], ["H", 0.3333, 1.0, 0.2611], ["H", 0.1667, 0.1667, 0.2611], ["H", 0.3333, 0.5, 0.2611], ["H", 0.5, 0.8333, 0.2611], ["H", 0.6667, 0.6667, 0.2611], ["H", 0.6667, 0.1667, 0.2611], ["H", 0.8333, 0.5, 0.2611], ["H", 0.0, 0.8333, 0.2611], ["H", 1.0, 0.3333, 0.2611], ["O", 0.8154, 0.6805, 0.6469], ["O", 0.9809, 0.6374, 0.6914], ["O", 0.1582, 0.5135, 0.8983], ["O", 0.7793, 0.501, 0.7542], ["O", 0.7966, 0.126, 0.9595], ["O", 0.0647, 0.5626, 0.8522], ["Ti", 0.5097, 0.8989, 0.7253], ["O", 0.6756, 0.8186, 0.9597], ["O", 0.6618, 0.053, 0.906], ["O", 0.2073, 0.3925, 0.958], ["Ti", 0.0342, 0.3591, 0.7772], ["O", 0.3243, 0.2561, 0.8163], ["Ti", 0.549, 0.574, 0.848], ["O", 0.5735, 0.3819, 0.7014], ["O", 0.5647, 0.0399, 0.7012], ["Ti", 0.3981, 0.0981, 0.7644], ["Ti", 0.2718, 0.4798, 0.6672], ["O", 0.3186, 0.6261, 0.6456], ["Ti", 0.625, 0.6409, 0.9372], ["Ti", 0.889, 0.6634, 0.7746], ["Ti", 0.9745, 0.5031, 0.8898], ["O", 0.3866, 0.5375, 0.8663], ["O", 0.0382, 0.7596, 0.7489], ["O", 0.4029, 0.5683, 0.7586], ["O", 0.1456, 0.0962, 0.889], ["O", 0.9656, 0.4554, 0.6468], ["O", 0.5791, 0.8245, 0.6986], ["O", 0.6526, 0.9525, 0.7522], ["O", 0.9082, 0.57, 0.8091], ["Ti", 0.2918, 0.5431, 0.728], ["O", 0.5444, 0.2136, 0.9181], ["O", 0.799, 0.8145, 0.9144], ["O", 0.8236, 0.3522, 0.7068], ["O", 0.3234, 0.675, 0.8324], ["O", 0.1731, 0.2059, 0.7012], ["O", 0.2689, 0.151, 0.7547], ["Ti", 0.8222, 0.3941, 0.8286], ["Ti", 0.0529, 0.7312, 0.8314], ["Ti", 0.8406, 0.973, 0.9368], ["O", 0.32, 0.7228, 0.7272], ["O", 0.3085, 0.1325, 0.9617], ["O", 0.9318, 0.3395, 0.8095], ["Ti", 0.9739, 0.4737, 0.6847], ["O", 0.5175, 0.043, 0.9598], ["Ti", 0.0199, 0.135, 0.8769], ["O", 0.3103, 0.6746, 0.96], ["O", 0.1605, 0.3592, 0.7435], ["O", 0.0138, 0.816, 0.8625], ["Ti", 0.9345, 0.8441, 0.7281], ["Ti", 0.3739, 0.8597, 0.8217], ["O", 0.52, 0.6033, 0.8113], ["Ti", 0.1573, 0.2412, 0.8188], ["O", 0.1238, 0.5523, 0.7634], ["Ti", 0.1391, 0.1863, 0.7405], ["O", 0.8007, 0.9529, 0.8012], ["O", 0.7509, 0.2415, 0.8592], ["Ti", 0.6947, 0.1791, 0.9353], ["O", 0.8258, 0.3607, 0.9133], ["Sc", 0.6377, 0.3529, 0.8859], ["O", 0.7149, 0.3395, 0.9625], ["O", 0.4303, 0.1438, 0.8626], ["Ti", 0.6226, 0.9782, 0.667], ["Ti", 0.467, 0.2264, 0.8287], ["O", 0.4098, 0.0622, 0.8034], ["Ti", 0.3932, 0.0748, 0.9373], ["Ti", 0.1567, 0.09, 0.672], ["Ti", 0.2126, 0.7465, 0.7609], ["O", 0.0125, 0.0021, 0.6477], ["Ti", 0.9762, 0.7717, 0.6691], ["O", 0.6388, 0.327, 0.6464], ["O", 0.4839, 0.962, 0.6454], ["O", 0.8738, 0.2218, 0.7591], ["O", 0.1155, 0.3104, 0.856], ["O", 0.7288, 0.7265, 0.8536], ["O", 0.4984, 0.4913, 0.6494], ["O", 0.9733, 0.9962, 0.9607], ["O", 0.5675, 0.2179, 0.7508], ["O", 0.5479, 0.4117, 0.8534], ["O", 0.3874, 0.7806, 0.7841], ["Sc", 0.625, 0.6898, 0.6774], ["O", 0.3517, 0.9383, 0.7464], ["O", 0.8252, 0.012, 0.8603], ["O", 0.1846, 0.3172, 0.6468], ["O", 0.7767, 0.1146, 0.6493], ["O", 0.651, 0.3169, 0.8142], ["O", 0.2431, 0.8517, 0.8472], ["O", 0.5382, 0.5141, 0.9642], ["O", 0.824, 0.5002, 0.8656], ["O", 0.277, 0.9405, 0.914], ["O", 0.8155, 0.764, 0.6988], ["O", 0.5384, 0.9499, 0.8423], ["Ti", 0.8261, 0.0409, 0.7653], ["O", 0.4024, 0.5374, 0.6982], ["Ti", 0.5087, 0.3373, 0.6649], ["Ti", 0.8456, 0.5131, 0.9438], ["O", 0.9537, 0.0213, 0.7385], ["O", 0.0874, 0.934, 0.6968], ["O", 0.3343, 0.1724, 0.6516], ["O", 0.9951, 0.5316, 0.962], ["O", 0.6838, 0.5303, 0.9112], ["Ti", 0.2165, 0.514, 0.8574], ["Sc", 0.2265, 0.981, 0.8766], ["Sc", 0.841, 0.6977, 0.8874], ["O", 0.8169, 0.6454, 0.9614], ["O", 0.646, 0.8242, 0.6472], ["O", 0.9359, 0.123, 0.911], ["O", 0.0595, 0.1895, 0.784], ["O", 0.459, 0.6073, 0.9216], ["O", 0.1204, 0.8165, 0.6458], ["Ti", 0.8697, 0.898, 0.8296], ["O", 0.1436, 0.4796, 0.6943], ["O", 0.2096, 0.4348, 0.8071], ["Ti", 0.6879, 0.058, 0.866], ["O", 0.9732, 0.6353, 0.9109], ["Ti", 0.3716, 0.6057, 0.7952], ["Ti", 0.2788, 0.5418, 0.9343], ["Ti", 0.691, 0.3616, 0.7281], ["O", 0.0455, 0.0635, 0.8358], ["O", 0.9415, 0.8021, 0.809], ["O", 0.8124, 0.7587, 0.7579], ["O", 0.1718, 0.7842, 0.7977]]}, "structure_after_r2scan": {"lattice_angstrom": [[9.567, 5.524, 0.0], [-9.567, 5.524, 0.0], [0.0, 0.0, 46.154]], "sites_fractional": [["Ga", 0.9978, 0.4964, 0.6084], ["Ga", 0.1633, 0.8305, 0.6065], ["Ga", 0.9981, 0.9966, 0.6068], ["Ga", 0.1652, 0.3274, 0.6078], ["Ga", 0.3316, 0.6623, 0.6071], ["Ga", 0.334, 0.165, 0.6081], ["Ga", 0.4991, 0.499, 0.6074], ["Ga", 0.6644, 0.8302, 0.6077], ["Ga", 0.498, 0.9952, 0.607], ["Ga", 0.6669, 0.3317, 0.6069], ["Ga", 0.8313, 0.6672, 0.6079], ["Ga", 0.8284, 0.1606, 0.6102], ["N", 0.1647, 0.6631, 0.5941], ["N", 0.3323, 0.9991, 0.5943], ["N", 0.1677, 0.1632, 0.5938], ["N", 0.3315, 0.4944, 0.5935], ["N", 0.4971, 0.8279, 0.5932], ["N", 0.4983, 0.3314, 0.594], ["N", 0.6638, 0.6638, 0.5937], ["N", 0.8316, 0.9974, 0.5942], ["N", 0.6655, 0.1648, 0.5941], ["N", 0.8328, 0.5001, 0.5944], ["N", 0.9969, 0.831, 0.5926], ["N", 0.997, 0.3273, 0.5953], ["Ga", 0.1664, 0.666, 0.5518], ["Ga", 0.3334, 0.0003, 0.5518], ["Ga", 0.1671, 0.1664, 0.5517], ["Ga", 0.3332, 0.4991, 0.5516], ["Ga", 0.4997, 0.8324, 0.5515], ["Ga", 0.4995, 0.3331, 0.5517], ["Ga", 0.6665, 0.6666, 0.5517], ["Ga", 0.8331, 0.0, 0.552], ["Ga", 0.6671, 0.1665, 0.5519], ["Ga", 0.8336, 0.5007, 0.552], ["Ga", 0.9992, 0.833, 0.5512], ["Ga", 0.9992, 0.3319, 0.5525], ["N", 0.0, 0.5, 0.5378], ["N", 0.1667, 0.8333, 0.5378], ["N", 0.0, 0.0, 0.5378], ["N", 0.1667, 0.3333, 0.5378], ["N", 0.3333, 0.6667, 0.5378], ["N", 0.3333, 0.1667, 0.5378], ["N", 0.5, 0.5, 0.5378], ["N", 0.6667, 0.8333, 0.5378], ["N", 0.5, 0.0, 0.5378], ["N", 0.6667, 0.3333, 0.5378], ["N", 0.8333, 0.6667, 0.5378], ["N", 0.8333, 0.1667, 0.5378], ["Ga", 0.0, 0.5, 0.4954], ["Ga", 0.1667, 0.8333, 0.4954], ["Ga", 0.0, 0.0, 0.4954], ["Ga", 0.1667, 0.3333, 0.4954], ["Ga", 0.3333, 0.6667, 0.4954], ["Ga", 0.3333, 0.1667, 0.4954], ["Ga", 0.5, 0.5, 0.4954], ["Ga", 0.6667, 0.8333, 0.4954], ["Ga", 0.5, 0.0, 0.4954], ["Ga", 0.6667, 0.3333, 0.4954], ["Ga", 0.8333, 0.6667, 0.4954], ["Ga", 0.8333, 0.1667, 0.4954], ["N", 0.1667, 0.6667, 0.4815], ["N", 0.3333, 1.0, 0.4815], ["N", 0.1667, 0.1667, 0.4815], ["N", 0.3333, 0.5, 0.4815], ["N", 0.5, 0.8333, 0.4815], ["N", 0.5, 0.3333, 0.4815], ["N", 0.6667, 0.6667, 0.4815], ["N", 0.8333, 1.0, 0.4815], ["N", 0.6667, 0.1667, 0.4815], ["N", 0.8333, 0.5, 0.4815], ["N", 0.0, 0.8333, 0.4815], ["N", 1.0, 0.3333, 0.4815], ["Ga", 0.1667, 0.6667, 0.4391], ["Ga", 0.3333, 1.0, 0.4391], ["Ga", 0.1667, 0.1667, 0.4391], ["Ga", 0.3333, 0.5, 0.4391], ["Ga", 0.5, 0.8333, 0.4391], ["Ga", 0.5, 0.3333, 0.4391], ["Ga", 0.6667, 0.6667, 0.4391], ["Ga", 0.8333, 1.0, 0.4391], ["Ga", 0.6667, 0.1667, 0.4391], ["Ga", 0.8333, 0.5, 0.4391], ["Ga", 0.0, 0.8333, 0.4391], ["Ga", 1.0, 0.3333, 0.4391], ["N", 0.0, 0.5, 0.4252], ["N", 0.1667, 0.8333, 0.4252], ["N", 0.0, 0.0, 0.4252], ["N", 0.1667, 0.3333, 0.4252], ["N", 0.3333, 0.6667, 0.4252], ["N", 0.3333, 0.1667, 0.4252], ["N", 0.5, 0.5, 0.4252], ["N", 0.6667, 0.8333, 0.4252], ["N", 0.5, 0.0, 0.4252], ["N", 0.6667, 0.3333, 0.4252], ["N", 0.8333, 0.6667, 0.4252], ["N", 0.8333, 0.1667, 0.4252], ["Ga", 0.0, 0.5, 0.3828], ["Ga", 0.1667, 0.8333, 0.3828], ["Ga", 0.0, 0.0, 0.3828], ["Ga", 0.1667, 0.3333, 0.3828], ["Ga", 0.3333, 0.6667, 0.3828], ["Ga", 0.3333, 0.1667, 0.3828], ["Ga", 0.5, 0.5, 0.3828], ["Ga", 0.6667, 0.8333, 0.3828], ["Ga", 0.5, 0.0, 0.3828], ["Ga", 0.6667, 0.3333, 0.3828], ["Ga", 0.8333, 0.6667, 0.3828], ["Ga", 0.8333, 0.1667, 0.3828], ["N", 0.1667, 0.6667, 0.369], ["N", 0.3333, 1.0, 0.369], ["N", 0.1667, 0.1667, 0.369], ["N", 0.3333, 0.5, 0.369], ["N", 0.5, 0.8333, 0.369], ["N", 0.5, 0.3333, 0.369], ["N", 0.6667, 0.6667, 0.369], ["N", 0.8333, 1.0, 0.369], ["N", 0.6667, 0.1667, 0.369], ["N", 0.8333, 0.5, 0.369], ["N", 0.0, 0.8333, 0.369], ["N", 1.0, 0.3333, 0.369], ["H", 0.3333, 1.0, 0.3469], ["H", 0.1667, 0.1667, 0.3469], ["H", 0.3333, 0.5, 0.3469], ["H", 0.5, 0.8333, 0.3469], ["H", 0.6667, 0.6667, 0.3469], ["H", 0.6667, 0.1667, 0.3469], ["H", 0.8333, 0.5, 0.3469], ["H", 0.0, 0.8333, 0.3469], ["H", 1.0, 0.3333, 0.3469], ["Ga", 0.0017, 0.5033, 0.0018], ["Ga", 0.1684, 0.8346, 0.0068], ["Ga", 0.0022, 0.0068, 0.9997], ["Ga", 0.1744, 0.3449, 0.9963], ["Ga", 0.3359, 0.6724, 0.9994], ["Ga", 0.3329, 0.1699, 0.9998], ["Ga", 0.5052, 0.5045, 0.0014], ["Ga", 0.6696, 0.8355, 0.9994], ["Ga", 0.5063, 0.0068, 0.9988], ["Ga", 0.672, 0.3373, 0.0013], ["Ga", 0.8322, 0.6686, 0.0007], ["Ga", 0.8326, 0.1661, 0.999], ["N", 0.1693, 0.669, 0.0154], ["N", 0.3368, 0.0024, 0.0138], ["N", 0.1686, 0.1753, 0.0128], ["N", 0.3377, 0.5067, 0.0137], ["N", 0.5032, 0.8392, 0.0128], ["N", 0.5019, 0.3337, 0.0137], ["N", 0.6706, 0.6725, 0.0153], ["N", 0.8344, 0.0025, 0.0142], ["N", 0.6696, 0.1692, 0.0145], ["N", 0.8362, 0.505, 0.0155], ["N", 0.0022, 0.8381, 0.0134], ["N", 0.0023, 0.3342, 0.0122], ["Ga", 0.1673, 0.6656, 0.0574], ["Ga", 0.336, 0.002, 0.0567], ["Ga", 0.1668, 0.1688, 0.0554], ["Ga", 0.3333, 0.5004, 0.0558], ["Ga", 0.5008, 0.8343, 0.0554], ["Ga", 0.5006, 0.3336, 0.0561], ["Ga", 0.6671, 0.6678, 0.0566], ["Ga", 0.8328, 0.0002, 0.056], ["Ga", 0.6675, 0.1668, 0.0562], ["Ga", 0.8334, 0.5006, 0.0569], ["Ga", 0.9984, 0.8338, 0.0567], ["Ga", 0.0004, 0.3323, 0.0553], ["N", 0.0, 0.5, 0.0701], ["N", 0.1667, 0.8333, 0.0701], ["N", 0.0, 0.0, 0.0701], ["N", 0.1667, 0.3333, 0.0701], ["N", 0.3333, 0.6667, 0.0701], ["N", 0.3333, 0.1667, 0.0701], ["N", 0.5, 0.5, 0.0701], ["N", 0.6667, 0.8333, 0.0701], ["N", 0.5, 0.0, 0.0701], ["N", 0.6667, 0.3333, 0.0701], ["N", 0.8333, 0.6667, 0.0701], ["N", 0.8333, 0.1667, 0.0701], ["Ga", 0.0, 0.5, 0.1125], ["Ga", 0.1667, 0.8333, 0.1125], ["Ga", 0.0, 0.0, 0.1125], ["Ga", 0.1667, 0.3333, 0.1125], ["Ga", 0.3333, 0.6667, 0.1125], ["Ga", 0.3333, 0.1667, 0.1125], ["Ga", 0.5, 0.5, 0.1125], ["Ga", 0.6667, 0.8333, 0.1125], ["Ga", 0.5, 0.0, 0.1125], ["Ga", 0.6667, 0.3333, 0.1125], ["Ga", 0.8333, 0.6667, 0.1125], ["Ga", 0.8333, 0.1667, 0.1125], ["N", 0.1667, 0.6667, 0.1264], ["N", 0.3333, 1.0, 0.1264], ["N", 0.1667, 0.1667, 0.1264], ["N", 0.3333, 0.5, 0.1264], ["N", 0.5, 0.8333, 0.1264], ["N", 0.5, 0.3333, 0.1264], ["N", 0.6667, 0.6667, 0.1264], ["N", 0.8333, 1.0, 0.1264], ["N", 0.6667, 0.1667, 0.1264], ["N", 0.8333, 0.5, 0.1264], ["N", 0.0, 0.8333, 0.1264], ["N", 1.0, 0.3333, 0.1264], ["Ga", 0.1667, 0.6667, 0.1688], ["Ga", 0.3333, 1.0, 0.1688], ["Ga", 0.1667, 0.1667, 0.1688], ["Ga", 0.3333, 0.5, 0.1688], ["Ga", 0.5, 0.8333, 0.1688], ["Ga", 0.5, 0.3333, 0.1688], ["Ga", 0.6667, 0.6667, 0.1688], ["Ga", 0.8333, 1.0, 0.1688], ["Ga", 0.6667, 0.1667, 0.1688], ["Ga", 0.8333, 0.5, 0.1688], ["Ga", 0.0, 0.8333, 0.1688], ["Ga", 1.0, 0.3333, 0.1688], ["N", 0.0, 0.5, 0.1827], ["N", 0.1667, 0.8333, 0.1827], ["N", 0.0, 0.0, 0.1827], ["N", 0.1667, 0.3333, 0.1827], ["N", 0.3333, 0.6667, 0.1827], ["N", 0.3333, 0.1667, 0.1827], ["N", 0.5, 0.5, 0.1827], ["N", 0.6667, 0.8333, 0.1827], ["N", 0.5, 0.0, 0.1827], ["N", 0.6667, 0.3333, 0.1827], ["N", 0.8333, 0.6667, 0.1827], ["N", 0.8333, 0.1667, 0.1827], ["Ga", 0.0, 0.5, 0.2251], ["Ga", 0.1667, 0.8333, 0.2251], ["Ga", 0.0, 0.0, 0.2251], ["Ga", 0.1667, 0.3333, 0.2251], ["Ga", 0.3333, 0.6667, 0.2251], ["Ga", 0.3333, 0.1667, 0.2251], ["Ga", 0.5, 0.5, 0.2251], ["Ga", 0.6667, 0.8333, 0.2251], ["Ga", 0.5, 0.0, 0.2251], ["Ga", 0.6667, 0.3333, 0.2251], ["Ga", 0.8333, 0.6667, 0.2251], ["Ga", 0.8333, 0.1667, 0.2251], ["N", 0.1667, 0.6667, 0.239], ["N", 0.3333, 1.0, 0.239], ["N", 0.1667, 0.1667, 0.239], ["N", 0.3333, 0.5, 0.239], ["N", 0.5, 0.8333, 0.239], ["N", 0.5, 0.3333, 0.239], ["N", 0.6667, 0.6667, 0.239], ["N", 0.8333, 1.0, 0.239], ["N", 0.6667, 0.1667, 0.239], ["N", 0.8333, 0.5, 0.239], ["N", 0.0, 0.8333, 0.239], ["N", 1.0, 0.3333, 0.239], ["H", 0.3333, 1.0, 0.2611], ["H", 0.1667, 0.1667, 0.2611], ["H", 0.3333, 0.5, 0.2611], ["H", 0.5, 0.8333, 0.2611], ["H", 0.6667, 0.6667, 0.2611], ["H", 0.6667, 0.1667, 0.2611], ["H", 0.8333, 0.5, 0.2611], ["H", 0.0, 0.8333, 0.2611], ["H", 1.0, 0.3333, 0.2611], ["O", 0.8287, 0.6982, 0.6471], ["O", 0.0008, 0.6693, 0.691], ["O", 0.1638, 0.5306, 0.8982], ["O", 0.8295, 0.548, 0.7543], ["O", 0.8011, 0.1331, 0.959], ["O", 0.0676, 0.5819, 0.8523], ["Ti", 0.5382, 0.9252, 0.7253], ["O", 0.679, 0.8289, 0.9597], ["O", 0.6777, 0.079, 0.9045], ["O", 0.2078, 0.4012, 0.9578], ["Ti", 0.0637, 0.3923, 0.7751], ["O", 0.3414, 0.2796, 0.8138], ["Ti", 0.5656, 0.605, 0.8479], ["O", 0.6078, 0.4347, 0.7006], ["O", 0.5876, 0.0594, 0.7001], ["Ti", 0.4295, 0.1328, 0.7634], ["Ti", 0.2713, 0.4785, 0.6698], ["O", 0.3138, 0.615, 0.6457], ["Ti", 0.6219, 0.6554, 0.9367], ["Ti", 0.9424, 0.7099, 0.7757], ["Ti", 0.969, 0.5066, 0.889], ["O", 0.4026, 0.571, 0.8662], ["O", 0.0787, 0.8027, 0.744], ["O", 0.434, 0.6187, 0.7588], ["O", 0.1794, 0.1374, 0.8896], ["O", 0.9792, 0.4735, 0.6475], ["O", 0.6006, 0.8409, 0.6994], ["O", 0.6852, 0.9859, 0.7517], ["O", 0.9026, 0.5992, 0.8126], ["Ti", 0.3137, 0.5765, 0.7292], ["O", 0.5492, 0.2287, 0.9185], ["O", 0.802, 0.8295, 0.9146], ["O", 0.8384, 0.3832, 0.7064], ["O", 0.3347, 0.708, 0.8331], ["O", 0.2147, 0.2493, 0.6999], ["O", 0.2925, 0.1731, 0.7537], ["Ti", 0.8449, 0.4224, 0.8285], ["Ti", 0.0639, 0.754, 0.8323], ["Ti", 0.8494, 0.9885, 0.937], ["O", 0.3436, 0.7574, 0.7253], ["O", 0.3108, 0.1376, 0.9613], ["O", 0.9579, 0.3883, 0.805], ["Ti", 0.9917, 0.5054, 0.685], ["O", 0.5206, 0.0497, 0.9591], ["Ti", 0.0459, 0.1645, 0.8775], ["O", 0.3102, 0.687, 0.9608], ["O", 0.2022, 0.3887, 0.745], ["O", 0.0305, 0.8319, 0.8656], ["Ti", 0.9629, 0.8761, 0.7267], ["Ti", 0.4038, 0.8966, 0.8219], ["O", 0.5353, 0.6418, 0.812], ["Ti", 0.1768, 0.2689, 0.8182], ["O", 0.1595, 0.5812, 0.7584], ["Ti", 0.1693, 0.2151, 0.7386], ["O", 0.8271, 0.987, 0.8016], ["O", 0.8157, 0.2746, 0.8582], ["Ti", 0.7, 0.1927, 0.9354], ["O", 0.8306, 0.3696, 0.9146], ["Sc", 0.6261, 0.376, 0.8864], ["O", 0.7221, 0.3472, 0.963], ["O", 0.4491, 0.1744, 0.8625], ["Ti", 0.6351, 0.9848, 0.6666], ["Ti", 0.4837, 0.2519, 0.8279], ["O", 0.4319, 0.0884, 0.8023], ["Ti", 0.3988, 0.0848, 0.9367], ["Ti", 0.1696, 0.1272, 0.6691], ["Ti", 0.2338, 0.7815, 0.7574], ["O", 0.0206, 0.0051, 0.6467], ["Ti", 0.9948, 0.8036, 0.6675], ["O", 0.6457, 0.3356, 0.6467], ["O", 0.4938, 0.9679, 0.6458], ["O", 0.9086, 0.2539, 0.756], ["O", 0.136, 0.3396, 0.8557], ["O", 0.7485, 0.7506, 0.853], ["O", 0.5068, 0.4956, 0.649], ["O", 0.9795, 0.0038, 0.9607], ["O", 0.5963, 0.2636, 0.7498], ["O", 0.5556, 0.4375, 0.8509], ["O", 0.4011, 0.8176, 0.7849], ["Sc", 0.6383, 0.6985, 0.6789], ["O", 0.3841, 0.973, 0.7458], ["O", 0.8483, 0.0307, 0.8616], ["O", 0.1809, 0.3098, 0.6479], ["O", 0.7886, 0.1194, 0.6488], ["O", 0.6687, 0.3297, 0.8163], ["O", 0.2564, 0.8938, 0.8412], ["O", 0.5415, 0.5235, 0.9632], ["O", 0.8202, 0.5074, 0.8672], ["O", 0.2894, 0.9563, 0.9113], ["O", 0.8332, 0.788, 0.6996], ["O", 0.5678, 0.9864, 0.842], ["Ti", 0.8594, 0.0748, 0.7646], ["O", 0.4144, 0.5573, 0.6979], ["Ti", 0.5233, 0.3532, 0.6664], ["Ti", 0.8619, 0.5208, 0.9452], ["O", 0.9831, 0.0562, 0.7368], ["O", 0.1063, 0.9717, 0.6948], ["O", 0.3445, 0.1853, 0.651], ["O", 0.0089, 0.5352, 0.9628], ["O", 0.671, 0.5511, 0.9081], ["Ti", 0.2304, 0.5418, 0.8585], ["Sc", 0.2377, 0.0052, 0.8752], ["Sc", 0.8485, 0.7152, 0.8883], ["O", 0.8242, 0.6494, 0.9611], ["O", 0.6489, 0.8249, 0.6474], ["O", 0.952, 0.1367, 0.9114], ["O", 0.077, 0.2147, 0.7845], ["O", 0.4547, 0.6216, 0.9223], ["O", 0.1341, 0.8281, 0.6451], ["Ti", 0.8893, 0.9289, 0.8301], ["O", 0.1538, 0.497, 0.6959], ["O", 0.2309, 0.4645, 0.806], ["Ti", 0.7211, 0.0901, 0.8656], ["O", 0.9703, 0.6382, 0.9116], ["Ti", 0.3856, 0.6394, 0.7956], ["Ti", 0.2752, 0.5536, 0.9351], ["Ti", 0.7229, 0.413, 0.7285], ["O", 0.0698, 0.0933, 0.8374], ["O", 0.9751, 0.8425, 0.8113], ["O", 0.8613, 0.803, 0.7599], ["O", 0.1441, 0.7683, 0.793]]}, "definitions": "The barrier for holes is the channel's valence edge less the insulator's, and that for electrons is the insulator's conduction edge less the channel's. By our own rule, the glass's valence edge passes over one filled level for every 20 anions, which in oxides usually puts it 0.2 to 0.7 eV under the highest, and with nitrogen can put it further. Its conduction edge passes over up to as many empty levels that are spread over fewer than ten atoms.", "run_times": ["r²SCAN and HSE06 on the channel's crystal (4 atoms): 11 s on 16 vCPUs (Intel Xeon).", "melt, quench and vibrations of the glass with PET-MAD, 6 runs (106 atoms): 1,578 to 1,669 s each on 4 vCPUs (AMD EPYC).", "r²SCAN relaxation of the glass in the DFT code, 6 runs (106 atoms): 140 to 824 s each on 16 vCPUs (AMD EPYC, Intel Xeon).", "levels of the glass in the DFT code, once with HSE06 and twice with dielectric-dependent PBE0, 6 runs (106 atoms): 296 to 1,146 s each on 16 vCPUs (AMD EPYC, Intel Xeon).", "melt and quench of the insulator on the channel with PET-MAD, 10 runs (289 atoms): 731 to 1,846 s each on 16 vCPUs (AMD EPYC, Intel Xeon).", "r²SCAN relaxation of the stack in the DFT code, 10 runs (379 atoms): 341 to 1,014 s each on 16 vCPUs (AMD EPYC, Intel Xeon)."]}